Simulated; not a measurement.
{"title": "Diffusion of K through HfC, by Hf vacancies", "series": ["Guests in HfC, on the Hf site", "K in conducting carbides, on a metal's site"], "method": "Plane-wave PAW DFT in our DFT code, in a neutral periodic cell of the ideal crystal, of fixed size, at 0 K, with no zero-point energy or spin–orbit coupling. The learned potentials PET-MAD-S 1.6 and PET-OMat-S 1.0 proposed starting structures, and give none of the values. r²SCAN relaxed them with quicker settings: a 2×2×2 k-mesh, a smearing of 0.2 eV, coarser grids, larger cores for a host's late metals, and plane waves that fade out around 390 eV. r²SCAN's energies are single points at those structures, on a 5×5×5 mesh (interpolated from a coarser one) with that cutoff at 390 eV and a search for lower electronic and magnetic states, and are extrapolated from a smearing of 0.1 eV to none. PBEsol, RPBE and optB86b-vdW gave single points on the coarse mesh, with spin only where r²SCAN has moments and with those structures stretched to each one's own lattice, and take r²SCAN's correction for the mesh.", "search": "As the barrier was high, each potential led a search of its own. In the one that is kept, the potential found 61 forms and tried 204 paths between them. Over both, r²SCAN made 97 relaxations, screened the saddles that could matter by single points, and made 76 climbing-image elastic bands, from bent starts. No saddle's vibrations were calculated. The search allows one vacancy, within 6.0 Å of the guest, and at most one host atom on a wrong site, so it leaves out clusters of vacancies. This is diffusion through the perfect lattice, while in a real film grain boundaries are often much faster.", "definitions": "The migration barrier is the highest saddle of the lowest path found on which the guest can travel without end, over the defect's lowest form. The pair has to travel as a whole, so the vacancy must also get round the guest, or leave it and come back. A binding energy is positive where the two attract. The activation energies are the highest saddle over the lone guest on its site, with and without the cost of making the vacancy, and hold at low temperature while few guests are paired. But where a vacancy costs less than the binding energy, most guests on these sites are paired in equilibrium, so the one with equilibrium vacancies counts from the pair, and equals the migration barrier. Clusters aren't allowed for. A guest that prefers another sort of site has to pay that difference too. A removed host atom goes to a reservoir at either of two limits. Each is where the host meets that pure element (hexagonal close-packed Hf; diamond) or, if that comes first, where the other element's vacancies cost nothing. Each method has its own limits, which are named as in r²SCAN. These are outer bounds, which ignore antisites, the host's other compounds and any that the guest would form. A relaxation volume is by how much the defect would swell a free crystal, and directions are on the conventional cell's three axes.", "known_errors": "Against measurements, the main method's activation energies with equilibrium vacancies, taken at a pure element's chemical potential or midway between the two and not at these records' narrower limits, were 51% off on average (2.25 eV, and at worst 101% too high, for Mo in MoSi₂) for 10 cases in TiC, ZrC, NbC, NiAl, MoSi₂, TiSi₂, CoSi₂ and TiN, and 9 were too high. That misses our mark for the values. The other functionals erred alike. The cell's size and the search's limits explain a part. The rest, which wasn't tested, is probably that real samples are off stoichiometry, and diffuse by clusters of defects or along boundaries. So diffusion in a real film may be many decades faster. The barrier wasn't checked apart from the other terms. In tests, a final mesh 1.6 times as dense moved 9 barriers by 0.01 eV on average (0.4% of their size, and 0.03 eV at most), and 21 vacancies' formation energies by 0.03 eV on average (1.4% of their size, and 0.13 eV at most). Cells of twice the size moved 14 barriers by 0.09 eV on average (3.0% of their size, and 0.39 eV at most), and 12 vacancies' formation energies by 0.07 eV on average (2.3% of their size, and 0.29 eV at most). VASP in our DFT code's place moved 7 barriers by 0.01 eV on average (0.3% of their size, and 0.02 eV at most), and 4 vacancies' formation energies by 0.01 eV on average (0.3% of their size, and 0.02 eV at most). The search can miss a lower path or form. Of 53 routes that a test searched again, twice as hard and with other potentials, 4 ended with a saddle or a resting form over 0.1 eV lower, and 2 with one that much higher, by up to 23% of the barrier. Binding energies are less sure in proportion. The denser mesh moved 7 of them by 0.03 eV on average (9% of their size, and 0.06 eV at most), and the larger cells moved 10 by 0.04 eV (10%, and 0.14 eV at most).", "doubts": ["Some of these results are doubtful; see the notes after them."], "host": {"name": "HfC", "structure": "rock salt", "space_group": "Fm-3m (225)", "r²SCAN lattice constants, Å": [4.641, 4.641, 4.641], "r²SCAN bulk modulus, GPa": 245, "supercell": "128 sites, at least 13.13 Å from their images", "formation energy, eV per atom": {"r²SCAN": -1.14, "PBEsol": -1.0, "RPBE": -0.97, "optB86b-vdW": -1.05}, "r²SCAN mean Bader charges, e": {"Hf": 2.07, "C": -2.07}, "r²SCAN chemical potentials, in eV from the pure elements'": {"Hf-rich (where C vacancies cost nothing)": {"Hf": -0.84, "C": -1.44}, "C-rich": {"Hf": -2.28, "C": 0.0}}}, "values": {"migration barrier, eV": {"r²SCAN": 4.94, "PBEsol": 5.44, "RPBE": 4.7, "optB86b-vdW": 5.09}, "vacancy's formation energy, eV": {"against pure Hf": {"r²SCAN": 9.13, "PBEsol": 9.01, "RPBE": 8.19, "optB86b-vdW": 9.04}, "Hf-rich (where C vacancies cost nothing)": {"r²SCAN": 8.29, "RPBE": 7.36, "optB86b-vdW": 8.36}, "C-rich": {"r²SCAN": 6.85, "RPBE": 6.24, "optB86b-vdW": 6.94}}, "activation energy with equilibrium vacancies, eV": {"Hf-rich (where C vacancies cost nothing)": {"r²SCAN": 9.36, "PBEsol": 9.26, "RPBE": 8.22, "optB86b-vdW": 9.61}, "C-rich": {"r²SCAN": 7.92, "PBEsol": 8.04, "RPBE": 7.1, "optB86b-vdW": 8.19}}, "the lone vacancy": "It rebuilds itself, which gains 0.72 eV in r²SCAN with the quicker settings. Empty or shared sites: Hf, C. An atom of C lies off the sites, 1.35 Å from an atom of C.", "binding energy of the lowest pair, eV": {"r²SCAN": 3.87, "RPBE": 3.84, "optB86b-vdW": 3.85}, "activation energy at a fixed concentration of vacancies, eV": {"r²SCAN": 1.07}, "the path's highest hop that moves the guest": {"in which": "an atom of C moves 2.1 Å, an atom of C moves 2.1 Å and the guest moves 1.99 Å", "its top over the lowest pair, eV": {"r²SCAN": 3.86, "PBEsol": 4.77, "RPBE": 4.0, "optB86b-vdW": 4.05}}, "directions": "That barrier is for travel in all three dimensions."}, "rates": {"about": "Each is log₁₀ of a rate in s⁻¹, as ν exp(−E/kT) with that functional's energy. ν is 2.4 THz, the frequency in a sine-shaped well of the limiting hop's r²SCAN height, length and mass. That leaves out the entropy and the number of equivalent hops, which can add two or more decades, and an error of 0.1 eV is 0.75 decades at 400 °C.", "one pair's passages over the highest saddle": {"100 °C": {"r²SCAN": -54.3, "PBEsol": -61.1, "RPBE": -51.1, "optB86b-vdW": -56.4}, "400 °C": {"r²SCAN": -24.6, "PBEsol": -28.3, "RPBE": -22.8, "optB86b-vdW": -25.7}, "800 °C": {"r²SCAN": -10.8, "PBEsol": -13.2, "RPBE": -9.7, "optB86b-vdW": -11.5}}}, "the lowest form, in r²SCAN": {"form": "The guest lies off the sites, 0.73 Å from the nearest. Empty or shared sites: Hf (0.7 Å from the guest), C (1.9 Å from the guest), C (1.9 Å from the guest), Hf (2.6 Å from the guest). An atom of C (3.2 Å from the guest) lies off the sites, 1.48 Å from an atom of C. An atom of C (3.2 Å from the guest) lies off the sites, 1.48 Å from an atom of C.", "guest's nearest atoms' distances, Å": {"C": [2.57, 2.57, 2.95, 2.95, 3.16, 3.16, 3.19, 3.19], "Hf": [3.09, 3.09, 3.12, 3.12]}, "guest's Bader charge, e": 0.63, "guest's Bader volume, Å³": 15.5, "guest's moment, μB": 0.0, "relaxation volume, Å³": 3.4, "atoms around the guest (x y z from it, Å)": "C -2.48 0.48 -0.48; C 2.48 0.48 -0.48; C 0.00 0.48 -2.91; C 0.00 2.91 -0.48; Hf 2.47 -1.79 -0.52; Hf -2.47 0.52 1.79; Hf -2.47 -1.82 -0.54; Hf 2.47 0.54 1.82; C -1.88 -1.86 1.72; C 1.89 -1.72 1.86; C -0.58 -2.55 1.83; C 0.58 -1.83 2.55; Hf 0.00 -1.79 -2.96; Hf 0.00 2.96 1.79"}, "the highest saddle, in r²SCAN": {"on a hop in which": "an atom of Hf moves 2.82 Å, an atom of C moves 2.38 Å and an atom of C moves 2.38 Å", "guest's nearest atoms' distances, Å": {"C": [2.54, 2.56, 2.56, 2.57, 2.57], "Hf": [2.86]}, "guest's Bader charge, e": 0.61, "guest's Bader volume, Å³": 14.0, "guest's moment, μB": 0.0, "relaxation volume, Å³": 16.4, "atoms around the guest (x y z from it, Å)": "C -0.08 -0.08 -2.54; C -2.55 -0.08 -0.03; C -0.08 -2.55 -0.03; C 2.42 0.21 0.82; C 0.21 2.42 0.82; Hf 1.11 1.11 2.39; Hf 2.36 2.36 -0.18; Hf -2.54 2.18 0.00; Hf 2.18 -2.54 0.00; Hf -0.11 2.18 -2.55; Hf 2.18 -0.11 -2.55; Hf -2.53 -0.08 2.24; Hf -0.08 -2.53 2.24; Hf -0.10 -2.41 -2.37; Hf -2.41 -0.10 -2.37; Hf -2.40 -2.40 -0.06"}, "path": {"about": "Energies here are r²SCAN's with the quicker settings, over form A, which is the lowest with the final ones. These hops can be repeated without end, and each round advances the guest by 1.64 Å along [1 1 0] on average.", "forms": {"A": {"energy, eV": 0.0, "form": "The guest lies off the sites, 0.73 Å from the nearest. Empty or shared sites: Hf (0.7 Å from the guest), C (1.9 Å from the guest), C (1.9 Å from the guest), Hf (2.6 Å from the guest). An atom of C (3.2 Å from the guest) lies off the sites, 1.48 Å from an atom of C. An atom of C (3.2 Å from the guest) lies off the sites, 1.48 Å from an atom of C."}, "B": {"energy, eV": 0.04, "form": "The guest lies off the sites, 0.78 Å from the nearest. Empty or shared sites: Hf (0.8 Å from the guest), C (1.8 Å from the guest), C (1.9 Å from the guest), Hf (2.5 Å from the guest). An atom of C (3.1 Å from the guest) lies off the sites, 1.48 Å from an atom of C. An atom of C (3.1 Å from the guest) lies off the sites, 1.41 Å from an atom of C."}, "C": {"energy, eV": 0.3, "form": "The guest is on a site of Hf, 0.55 Å from its centre. Empty or shared sites: C (1.9 Å from the guest), C (2.0 Å from the guest), Hf (2.7 Å from the guest). An atom of C (2.7 Å from the guest) lies off the sites, 1.42 Å from an atom of C. An atom of C (3.2 Å from the guest) lies off the sites, 1.38 Å from an atom of C."}, "D": {"energy, eV": 0.68, "form": "The guest is on a site of Hf, 0.62 Å from its centre. Empty or shared sites: C (1.7 Å from the guest), Hf (2.8 Å from the guest). An atom of C (2.7 Å from the guest) lies off the sites, 1.33 Å from an atom of C."}, "E": {"energy, eV": 0.4, "form": "The guest lies off the sites, 0.76 Å from the nearest. Empty or shared sites: Hf (0.8 Å from the guest), C (1.6 Å from the guest), Hf (2.7 Å from the guest). An atom of C (3.2 Å from the guest) lies off the sites, 1.33 Å from an atom of C."}, "F": {"energy, eV": 3.0, "form": "The guest is on a site of Hf, 0.59 Å from its centre. Empty or shared sites: C (1.8 Å from the guest), C (2.1 Å from the guest), Hf (2.8 Å from the guest). An atom of C (2.8 Å from the guest) lies off the sites, 1.4 Å from an atom of C. An atom of C (3.2 Å from the guest) lies off the sites, 1.34 Å from an atom of C."}, "G": {"energy, eV": 3.31, "form": "The guest lies off the sites, 0.71 Å from the nearest. Empty or shared sites: Hf (0.7 Å from the guest), C (1.7 Å from the guest), Hf (2.7 Å from the guest), C (3.5 Å from the guest). An atom of C (3.0 Å from the guest) lies off the sites, 1.4 Å from an atom of C. An atom of C (3.1 Å from the guest) lies off the sites, 1.33 Å from an atom of C."}, "H": {"energy, eV": 3.63, "form": "The guest is on a site of Hf, 0.46 Å from its centre. Empty or shared sites: C (1.9 Å from the guest), Hf (2.9 Å from the guest), C (3.7 Å from the guest). An atom of C (3.3 Å from the guest) lies off the sites, 1.32 Å from an atom of C. An atom of C (3.6 Å from the guest) lies off the sites, 1.48 Å from an atom of C."}, "I": {"energy, eV": 3.0, "form": "The guest is on a site of Hf, 0.64 Å from its centre. Empty or shared sites: C (1.8 Å from the guest), C (2.0 Å from the guest), Hf (2.7 Å from the guest), C (3.5 Å from the guest). An atom of C (2.9 Å from the guest) lies off the sites, 1.32 Å from an atom of C. An atom of C (3.4 Å from the guest) lies off the sites, 1.32 Å from an atom of C. An atom of C (3.7 Å from the guest) lies off the sites, 1.48 Å from an atom of C."}}, "hops": [{"from": "A", "to": "B", "in which": "an atom of C moves 0.86 Å", "top, eV": 0.34}, {"from": "B", "to": "C", "in which": "an atom of C moves 0.88 Å", "top, eV": 0.53}, {"from": "C", "to": "D", "in which": "an atom of C moves 1.76 Å", "top, eV": 1.42}, {"from": "D", "to": "E", "in which": "an atom of C moves 1.15 Å", "top, eV": 1.14}, {"from": "E", "to": "E", "in which": "an atom of C moves 2.1 Å, an atom of C moves 2.1 Å and the guest moves 1.99 Å", "top, eV": 3.93}, {"from": "E", "to": "F", "in which": "an atom of C moves 1.6 Å", "top, eV": 3.9}, {"from": "F", "to": "G", "in which": "an atom of C moves 1.39 Å and an atom of C moves 1.35 Å", "top, eV": 3.55}, {"from": "G", "to": "H", "in which": "an atom of C moves 0.69 Å", "top, eV": 3.78}, {"from": "H", "to": "I", "in which": "an atom of C moves 2.27 Å", "top, eV": 3.77}, {"from": "I", "to": "I", "in which": "an atom of Hf moves 2.82 Å, an atom of C moves 2.38 Å and an atom of C moves 2.38 Å", "top, eV": 4.92}, {"from": "I", "to": "H", "in which": "an atom of C moves 2.27 Å", "top, eV": 3.77}, {"from": "H", "to": "G", "in which": "an atom of C moves 0.69 Å", "top, eV": 3.78}, {"from": "G", "to": "F", "in which": "an atom of C moves 1.39 Å and an atom of C moves 1.35 Å", "top, eV": 3.55}, {"from": "F", "to": "E", "in which": "an atom of C moves 1.6 Å", "top, eV": 3.9}, {"from": "E", "to": "D", "in which": "an atom of C moves 1.15 Å", "top, eV": 1.14}, {"from": "D", "to": "C", "in which": "an atom of C moves 1.76 Å", "top, eV": 1.42}, {"from": "C", "to": "B", "in which": "an atom of C moves 0.88 Å", "top, eV": 0.53}, {"from": "B", "to": "A", "in which": "an atom of C moves 0.86 Å", "top, eV": 0.34}]}, "notes_on_the_results": {"doubts": ["The search stopped with hops still untried that might give a lower path."]}, "run_times": ["r²SCAN relaxation of the perfect supercell, in our DFT code (128 atoms): 133 s on 16 vCPUs (AMD EPYC).", "r²SCAN single points at the full cutoff, on the fine mesh with a search for lower electronic states, and on the coarse mesh, in our DFT code, 2 runs (127 to 128 atoms): 669 to 695 s each on 32 vCPUs (AMD EPYC).", "single points in PBEsol, RPBE, optB86b-vdW, in our DFT code, 2 runs (127 to 128 atoms): 291 to 339 s each on 8 vCPUs (AMD EPYC, Intel Xeon).", "relaxations of a reference crystal or molecule in each functional, in our DFT code, 8 runs (2 to 8 atoms): 4 to 20 s each on 8 vCPUs (AMD EPYC).", "a search for forms and paths with the learned potential PET-OMat-S 1.0, which only proposes structures (127 atoms): 2,920 s on 8 vCPUs (AMD EPYC).", "a stretch of the search for the lowest path, which is many r²SCAN relaxations and elastic bands, in our DFT code, 2 runs (127 atoms): 1,185 to 1,932 s each on one H100.", "a search for forms and paths with the learned potential PET-MAD-S 1.6, which only proposes structures (127 atoms): 4,762 s on 8 vCPUs (Intel Xeon).", "r²SCAN single points at the full cutoff, on the fine mesh with a search for lower electronic states, and on the coarse mesh, in our DFT code, 5 runs (127 to 128 atoms): 42 to 106 s each on one H100.", "single points in PBEsol, RPBE, optB86b-vdW, in our DFT code, 2 runs (127 to 128 atoms): 10 to 64 s each on one H100.", "a search for single sites' forms with the learned potential PET-OMat-S 1.0, which only proposes structures, 2 runs (127 to 128 atoms): 71 to 692 s each on 4 vCPUs (AMD EPYC).", "r²SCAN relaxations of one site, in our DFT code, 2 runs (127 to 128 atoms): 156 to 1,408 s each on 8 vCPUs (AMD EPYC, AMD EPYC 9755)."]}